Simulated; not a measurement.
{"formula": "Li5NBr2", "space_group": "Immm", "property": "spin–orbit splittings at the band edges", "method": {"name": "r²SCAN with spin–orbit coupling", "program": "dft", "known_error": "In our tests on 11 semiconductors with no atom heavier than tellurium, r²SCAN's split-off energies were typically 5% under the measured ones (in Carrier and Wei, arXiv:cond-mat/0403409), while its gaps are usually too narrow, and its spin splittings have had only one test against measurement (Sakano et al., arXiv:1205.3005)."}, "notes": ["The bands, and so the gap, were made self-consistent with spin–orbit coupling, with no atom moved.", "The crystal has an inversion, which with time reversal keeps every level twofold, so no band's spins are split.", "Coordinates of k are in the reciprocal axes of the conventional cell.", "The remaining notes are on the crystal's structure and ground state.", "The gap in r²SCAN is typically 20 to 30% too narrow, by our tests."], "structure": {"cell": {"a": 3.891, "b": 6.02, "c": 11.733}, "sites": [["Li", "2a", 0, 0, 0], ["Li", "8l", 0, 0.2836, 0.3807], ["N", "2b", 0, 0.5, 0.5], ["Br", "4j", 0.5, 0, 0.3259]], "relaxed_in": "r²SCAN", "starting_structure": "a calculated one from the Materials Project"}, "values": {"r²SCAN_gap_without_the_coupling_eV": 2.73, "r²SCAN_gap_with_the_coupling_eV": 2.73, "valence_top_at": "near k = (0.47, 0.01, 0.01)", "conduction_bottom_at": "Γ", "valence_spin_splitting_meV": 0, "valence_spin_splitting_coefficient_α_eV_Å": 0, "conduction_spin_splitting_meV": 0, "conduction_spin_splitting_coefficient_α_eV_Å": 0}, "ground_state": {"method": "r²SCAN", "program": "dft", "energy_above_hull_meV_per_atom": 0, "magnetic_order": "none"}, "notes_on_the_results": {"notes": ["Without the coupling, neither edge is a threefold level that lies clear of the other bands, so no split-off energy is given.", "The remaining notes are on the crystal's structure and ground state.", "An estimate puts this formula's other structure higher. It rests on a stored DFT result in the DFT code's r²SCAN+rVV10, shifted by a fit to the scale of the DFT code's r²SCAN. Only the shift depends on a structure that a learned potential relaxed."]}, "run_times": {"this_property": ["r²SCAN+SOC single point with band energies (8 atoms, 64 k-points, with a search for the band edges over many further k-points): 6 s on 16 vCPUs (AMD EPYC)."]}}